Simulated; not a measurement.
{"step": "Al(CH3)2Cl2* → Al(CH3)Cl2* + CH3*", "face": "NiAl(110)", "about": "Part of a network of reactions for the thermal atomic layer deposition of NiAl on itself. The slab was cut from the crystal at rev-vdW-DF2's lattice (a = 2.881 Å), and is 6.2 Å thick, with its lowest 50% of atoms held and Al and Ni outermost. In rev-vdW-DF2 it had the lowest surface energy of 8 endings of 5 low-index faces that aren't polar, each in its smallest cell, at chemical potentials midway between those of the film's equilibria with its two neighbouring solids. In rev-vdW-DF2's tests of this slab with Cl, CO and an adatom, a finer k-mesh than the energies' moved an energy of adsorption by up to 0.02 eV (1.2%), a wider cell (where the site was the same) by 0.01 eV (1.1%), and more held layers by 0.04 eV (2.9%), where the percentages are of those energies' mean size.", "method": "Plane-wave PAW DFT in our DFT code. rev-vdW-DF2 made the structures and vibrations, from starts that learned potentials proposed, and r²SCAN+rVV10, optB88-vdW and RPBE are single points on those structures. optB88-vdW is close kin to rev-vdW-DF2, so their agreement shows little, and RPBE has no dispersion, so it binds large fragments too weakly. A star marks what is adsorbed. Each fragment is alone in its cell on a clean face, where a film that grows is crowded and rough. Energies are electronic, with no zero-point energy unless they say so. The slab is Al32Ni32, with its lowest 32 atoms held, in a cell of 0.94 nm² by 25 Å, with a dipole correction. Its k-mesh is 2×2 shifted for structures and 3×3 for energies, which are extrapolated from a Gaussian smearing of 0.2 eV. Each energy had a search for lower electronic states. rev-vdW-DF2's also tested for a magnet, and the other methods have spin only where it found one. Wavenumbers are with the slab held still, so by the reduced mass the stretch of a bond to one of its atoms is too low, by up to about half where that atom is much the lighter. Reactants and products are each at their lowest found, and apart, from runs that aren't among those timed here. Atoms count as bonded within 1.22 times the sum of their covalent radii plus 0.1 Å, and hollows of different stacking aren't told apart.", "search": "The learned potential PET-MAD began 36 scans and 80 guesses with the bonds half made, and refined the lowest, which it also tried at 24 other places. Another learned potential climbed from 32 copies of the lowest tops. DFT tried 3 of the lowest paths, and a lower one may exist. Moves between sites and conformers are taken to be faster than the step. One calculator jumped between all these structures, which is the likely cause of any warning on its trajectory's energy.", "known_errors": ["Against 15 barriers of small molecules on Ru, Rh, Ir and NiAl, derived from measurements (three are those of functionals that match molecular beams, one of them RPBE), the mean absolute error was 0.41 eV (46% of the mean size) in rev-vdW-DF2, 0.50 (55%) in r²SCAN+rVV10, 0.35 (39%) in optB88-vdW and 0.16 (18%) in RPBE. On average rev-vdW-DF2 put the 7 from the gas 0.56 eV (77%) too low, the 5 splittings on the surface 0.29 eV (31%) too low and the 3 recombinations 0.28 eV (22%) too high. In rev-vdW-DF2, 29 differences between them of over 0.2 eV (0.87 on average) were 58% off, and 86% had the right sign. So rev-vdW-DF2 missed our pass mark (0.2 eV and 25%, with differences under 50% off and 85% right in sign). RPBE met it. Trends between faces are barely tested. No measured case had a halogen, a precursor or a large ligand, or was on Mo or a silicide.", "In all 26 whole reactions that were checked against tabulated enthalpies (of metal halides, carbonyls and RuO₄), all four methods put the way from the gaseous precursor to the film too far uphill, by a mean 1.6 to 1.9 eV a molecule (47% to 57% of the mean size). Their spread doesn't show this error, and how it's shared among the steps is unknown.", "A random 162 steps were searched again on PET-MAD alone, about three times as hard and from another seed. In rev-vdW-DF2 its top was over 0.1 eV lower (about 14% of a typical barrier) in 24, and that much higher in 11. Only 10 of the lower ones were converged saddles that lead to the products, and those were at most 0.5 eV lower.", "As a test of the program alone, VASP made r²SCAN+rVV10 single points on the same structures for 1099 steps of smaller fragments without spin. Its barriers differed from our DFT code's by a mean 0.004 eV (0.6% of their mean size), and by at most 0.03."], "outcome": "On the lowest proposed path DFT couldn't converge this step's saddle, so the barrier is only an estimate, which may be too high or too low. The top is no stationary point: DFT relaxed it with its reacting coordinates held where PET-MAD's path was highest, and with springs on any other bond within the adsorbate that was about to part. ", "reaction_energy_eV": {"rev-vdW-DF2": -0.3, "r²SCAN+rVV10": -0.54, "optB88-vdW": -0.13, "RPBE": 0.04, "range": "0.58 eV, 230% of their mean size (0.41 eV without RPBE)", "signs": "differ, but only by RPBE's"}, "in_rev-vdW-DF2": {"apart": {"Al(CH3)2Cl2*": "Cl to 1 Al (×2)", "Al(CH3)Cl2*": "Al to 2 Al and 1 Ni; Cl to 1 Al (×2)", "CH3*": "C to 1 Al and 2 Ni"}, "at_the_top": {"bonds_to_the_slab_Å": {"C6–Al(s)": [2.16], "C6–Ni(s)": [2.26, 2.29]}, "own_bonds_Å": {"Al1–C2": 1.94, "Al1–Cl10": 2.11, "Al1–Cl11": 2.11}, "bader_charge_e": -0.65, "bader_charges_e": {"Al1": 2.28, "C2": -0.74, "C6": -0.67, "Cl10": -0.82, "Cl11": -0.82}, "work_function_eV": {"clean": 4.89, "with_it": 4.2}, "d_band_centre_of_the_bonded_atoms_when_clean_eV": -1.53, "largest_move_of_a_slab_atom_Å": 0.11, "wavenumbers_cm-1": "18i 8 23 33 37 49 113 143 150 165 172 204 338 398 415 524 536 571 659 675 705 1162 1191 1310 1350 1400 1402 2718 2837 2890 2941 3009 3032"}}, "run_times": ["a search for a fragment's poses with the learned potential PET-MAD (75 atoms): 398 s on 16 vCPUs (AMD EPYC).", "a search for a step's saddles with the learned potential PET-MAD (75 atoms): 3,717 s on 16 vCPUs (AMD EPYC).", "rev-vdW-DF2 search for a saddle and its ends in our DFT code, with the learned potential PET-MAD choosing the steps, 2 runs (75 atoms): 137 to 1,877 s each on 16 vCPUs (AMD EPYC).", "rev-vdW-DF2 relaxation of a slab in our DFT code (64 atoms): 23 s on 16 vCPUs (AMD EPYC).", "rev-vdW-DF2 single point on a slab in our DFT code, with a search for lower electronic states, 3 runs (64 to 75 atoms): 12 to 226 s each on 16 vCPUs (AMD EPYC).", "r²SCAN+rVV10 single point on a slab in our DFT code, with a search for lower electronic states, 2 runs (64 to 75 atoms): 68 to 147 s each on 16 vCPUs (AMD EPYC).", "optB88-vdW single point on a slab in our DFT code, with a search for lower electronic states, 2 runs (64 to 75 atoms): 25 to 43 s each on 16 vCPUs (AMD EPYC).", "RPBE single point on a slab in our DFT code, with a search for lower electronic states, 2 runs (64 to 75 atoms): 17 to 32 s each on 16 vCPUs (AMD EPYC).", "searches for saddles and their ends with a learned potential, and not DFT (75 atoms): 29 s on one shared H100.", "rev-vdW-DF2 force constants of an adsorbate by finite differences in our DFT code, 2 runs (75 atoms): 342 to 787 s each on 16 vCPUs (AMD EPYC, Intel Xeon)."]}